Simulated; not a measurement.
{"step": "AlHI* → AlI* + H*", "face": "γ-TiAl(110)", "about": "Part of a network of reactions for the thermal atomic layer deposition of TiAl on itself. The slab was cut from the crystal at rev-vdW-DF2's lattice (a = 2.808, c = 4.064 Å), and is 8.4 Å thick, with its lowest 57% of atoms held and Al outermost. Its indices are those of the usual four-atom cell, whose a is √2 times that one. In rev-vdW-DF2 it had the lowest surface energy, by only 1 to 3%, of 8 endings of 5 low-index faces that aren't polar, each in its smallest cell, at chemical potentials midway between those of the film's equilibria with its two neighbouring solids. In rev-vdW-DF2's tests of this slab with Cl, CO and an adatom, a finer k-mesh than the energies' moved an energy of adsorption by up to 0.02 eV (1.3%), a wider cell (where the site was the same) by 0.02 eV (1.4%), and more held layers by 0.09 eV (6.0%), where the percentages are of those energies' mean size. The film is taken to be this form of the crystal, though it may grow in another, or be amorphous. The clean slab has no moment in rev-vdW-DF2, but r²SCAN+rVV10 has a magnetic state that is 5 meV an atom lower, which isn't used.", "method": "Plane-wave PAW DFT in our DFT code. rev-vdW-DF2 made the structures and vibrations, from starts that learned potentials proposed, and r²SCAN+rVV10, optB88-vdW and RPBE are single points on those structures. optB88-vdW is close kin to rev-vdW-DF2, so their agreement shows little, and RPBE has no dispersion, so it binds large fragments too weakly. A star marks what is adsorbed. Each fragment is alone in its cell on a clean face, where a film that grows is crowded and rough. Energies are electronic, with no zero-point energy unless they say so. The slab is Al48Ti36, with its lowest 48 atoms held, in a cell of 1.37 nm² by 25 Å, with a dipole correction. Its k-mesh is 2×2 shifted for structures and 3×3 for energies, which are extrapolated from a Gaussian smearing of 0.2 eV. Each energy had a search for lower electronic states. rev-vdW-DF2's also tested for a magnet, and the other methods have spin only where it found one. Wavenumbers are with the slab held still, so by the reduced mass the stretch of a bond to one of its atoms is too low, by up to about half where that atom is much the lighter. Reactants and products are each at their lowest found, and apart, from runs that aren't among those timed here. Atoms count as bonded within 1.22 times the sum of their covalent radii plus 0.1 Å, and hollows of different stacking aren't told apart.", "search": "The learned potential PET-MAD began 18 scans and 40 guesses with the bonds half made, and refined the lowest, which it also tried at 24 other places. Another learned potential climbed from 32 copies of the lowest tops. DFT tried 2 of the lowest paths, and a lower one may exist. Moves between sites and conformers are taken to be faster than the step. One calculator jumped between all these structures, which is the likely cause of any warning on its trajectory's energy.", "known_errors": ["Against 15 barriers of small molecules on Ru, Rh, Ir and NiAl, derived from measurements (three are those of functionals that match molecular beams, one of them RPBE), the mean absolute error was 0.41 eV (46% of the mean size) in rev-vdW-DF2, 0.50 (55%) in r²SCAN+rVV10, 0.35 (39%) in optB88-vdW and 0.16 (18%) in RPBE. On average rev-vdW-DF2 put the 7 from the gas 0.56 eV (77%) too low, the 5 splittings on the surface 0.29 eV (31%) too low and the 3 recombinations 0.28 eV (22%) too high. In rev-vdW-DF2, 29 differences between them of over 0.2 eV (0.87 on average) were 58% off, and 86% had the right sign. So rev-vdW-DF2 missed our pass mark (0.2 eV and 25%, with differences under 50% off and 85% right in sign). RPBE met it. Trends between faces are barely tested. No measured case had a halogen, a precursor or a large ligand, or was on Mo or a silicide.", "In all 26 whole reactions that were checked against tabulated enthalpies (of metal halides, carbonyls and RuO₄), all four methods put the way from the gaseous precursor to the film too far uphill, by a mean 1.6 to 1.9 eV a molecule (47% to 57% of the mean size). Their spread doesn't show this error, and how it's shared among the steps is unknown.", "A random 162 steps were searched again on PET-MAD alone, about three times as hard and from another seed. In rev-vdW-DF2 its top was over 0.1 eV lower (about 14% of a typical barrier) in 24, and that much higher in 11. Only 10 of the lower ones were converged saddles that lead to the products, and those were at most 0.5 eV lower.", "As a test of the program alone, VASP made r²SCAN+rVV10 single points on the same structures for 1099 steps of smaller fragments without spin. Its barriers differed from our DFT code's by a mean 0.004 eV (0.6% of their mean size), and by at most 0.03."], "outcome": "On the lowest proposed path DFT found no saddle, and its start relaxed straight to the products. The top is no stationary point: DFT relaxed it with its reacting coordinates held where PET-MAD's path was highest, and with springs on any other bond within the adsorbate that was about to part. Its distances from the slab were held too, as a first relaxation slid away from that point or was otherwise unsound.", "top_above_the_reactants_eV": {"rev-vdW-DF2": 0.11, "r²SCAN+rVV10": 0.16, "optB88-vdW": 0.15, "RPBE": 0.24, "range": "0.13 eV, 79% of their mean size (0.05 eV without RPBE)"}, "reaction_energy_eV": {"rev-vdW-DF2": -0.51, "r²SCAN+rVV10": -0.55, "optB88-vdW": -0.47, "RPBE": -0.43, "range": "0.12 eV, 24% of their mean size (0.08 eV without RPBE)", "signs": "agree"}, "rates": {"about": "By transition-state theory, at kT/h over the highest in free energy of the top and the two sides, with no tunnelling, diffusion or count of equivalent paths. Where two fragments meet, a constant is per site, and is to be multiplied by both coverages. The adsorbate's atoms vibrate harmonically on a rigid slab, with imaginary modes and those under 50 cm⁻¹ raised to that, which understates the entropy of what is loosely bound.", "°C": [200, 300, 400], "forward": {"rev-vdW-DF2_zero_point_change_to_the_top_eV": -0.03, "rev-vdW-DF2_prefactor_over_the_top_at_300_°C_per_s": "1.9e+12", "log10_rate_constant_per_s": {"rev-vdW-DF2": [11.3, 11.5, 11.7], "r²SCAN+rVV10": [10.8, 11.1, 11.3], "optB88-vdW": [10.9, 11.2, 11.3], "RPBE": [10.0, 10.4, 10.7], "range": [1.3, 1.1, 1.0], "range_without_RPBE": [0.5, 0.4, 0.4]}}, "backward": {"rev-vdW-DF2_zero_point_change_to_the_top_eV": -0.02, "rev-vdW-DF2_prefactor_over_the_top_at_300_°C_per_s": "1.4e+12", "log10_rate_constant_per_s": {"rev-vdW-DF2": [5.7, 6.9, 7.7], "r²SCAN+rVV10": [4.8, 6.1, 7.0], "optB88-vdW": [5.7, 6.9, 7.7], "RPBE": [5.2, 6.4, 7.3], "range": [0.9, 0.8, 0.7], "range_without_RPBE": [0.9, 0.8, 0.7]}}}, "in_rev-vdW-DF2": {"apart": {"AlHI*": "Al to 4 Al and 1 Ti; H to 1 Al", "AlI*": "Al to 4 Al and 1 Ti", "H*": "H to 1 Al and 2 Ti"}, "along_the_path": {"top": {"eV_against_the_top_on_the_structures_mesh": 0.0, "parting_Al1–H2_Å": 1.83, "bonded": "Al to 2 Al and 2 Ti; H to 1 Ti"}, "after": {"eV_against_the_top_on_the_structures_mesh": -0.62, "parting_Al1–H2_Å": 4.33, "bonded": "Al to 4 Al and 1 Ti; H to 1 Al and 2 Ti"}}, "at_the_top": {"bonds_to_the_slab_Å": {"Al1–Al(s)": [2.55, 2.61], "Al1–Ti(s)": [2.66, 2.78], "H2–Ti(s)": [1.85]}, "own_bonds_Å": {"Al1–H2": 1.83, "Al1–I3": 2.53}, "bader_charge_e": -1.04, "bader_charges_e": {"Al1": 0.39, "H2": -0.73, "I3": -0.7}, "work_function_eV": {"clean": 4.29, "with_it": 4.48}, "d_band_centre_of_the_bonded_atoms_when_clean_eV": 1.13, "largest_move_of_a_slab_atom_Å": 0.31, "wavenumbers_cm-1": "9 23 93 118 252 333 390 831 1288", "structure_Å": "Al1 0.00 0.00 1.13; H2 -0.33 -1.73 0.62; I3 -1.14 -0.05 3.38; Ti(s) -0.08 -1.33 -1.18; Ti(s) -0.09 1.43 -1.25; Al(s) 2.31 0.09 0.05; Al(s) -2.36 0.14 0.02"}}, "notes": ["Another path has a saddle in rev-vdW-DF2, at +0.29 eV from this top."], "run_times": ["a search for a fragment's poses with the learned potential PET-MAD (87 atoms): 263 s on 16 vCPUs (Intel Xeon).", "a search for a step's saddles with the learned potential PET-MAD (87 atoms): 1,304 s on 16 vCPUs (Intel Xeon).", "rev-vdW-DF2 search for a saddle and its ends in our DFT code, with the learned potential PET-MAD choosing the steps, 3 runs (87 atoms): 175 to 978 s each on 16 vCPUs (AMD EPYC, Intel Xeon).", "rev-vdW-DF2 relaxation of a slab in our DFT code (84 atoms): 24 s on 16 vCPUs (AMD EPYC).", "rev-vdW-DF2 single point on a slab in our DFT code, with a search for lower electronic states, 3 runs (84 to 87 atoms): 22 to 484 s each on 16 vCPUs (AMD EPYC, Intel Xeon).", "r²SCAN+rVV10 single point on a slab in our DFT code, with a search for lower electronic states, 2 runs (84 to 87 atoms): 85 to 486 s each on 16 vCPUs (AMD EPYC, Intel Xeon).", "optB88-vdW single point on a slab in our DFT code, with a search for lower electronic states, 2 runs (84 to 87 atoms): 35 to 42 s each on 16 vCPUs (AMD EPYC).", "RPBE single point on a slab in our DFT code, with a search for lower electronic states, 2 runs (84 to 87 atoms): 26 to 66 s each on 16 vCPUs (AMD EPYC, Intel Xeon).", "searches for saddles and their ends with a learned potential, and not DFT (87 atoms): 25 s on one shared H100.", "rev-vdW-DF2 relaxation of a held top in our DFT code, with the learned potential PET-MAD choosing the steps (87 atoms): 152 s on 16 vCPUs (Intel Xeon).", "rev-vdW-DF2 force constants of an adsorbate by finite differences in our DFT code (87 atoms): 294 s on 16 vCPUs (AMD EPYC)."]}